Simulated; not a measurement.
{"formula": "MgHfZn3", "space_group": "Cmcm", "property": "optical response and colour of a metal", "method": {"name": "r²SCAN", "program": "dft", "known_error": "In our tests on 21 metals, its reflectance near 633 nm missed the measured one by 4 percentage points in the median, but by 19 to 28 in copper, TiN and AuAl₂, and in an earlier test by 38 in VN."}, "notes": ["The spectrum is that of independent particles, without local fields or spin–orbit coupling. The free electrons' damping isn't calculated, but taken as 0.1 eV. The transitions between bands are smeared by 0.1 eV, and their lifetimes, which would smooth peaks and dips, are left out.", "A reflectance is a flat surface's at normal incidence, and the colour is that of its mirror reflection in daylight. They and ε are means over polarisations. The film is free-standing and has that mean ε, and the sunlight is AM1.5G. The sphere is far smaller than the wavelength, and a value for a range is a mean over photon energy. The dip is the lowest clear local minimum from 390 to 750 nm, and its place is only rough.", "The lowest plasmon is taken as the first energy at which ε₁ rises through zero with an ε₂ under 2, or under 5 if that zero is sharp. The strongest peak of energy loss can lie far higher. Over 8 eV ε₁ often grazes zero, so the plasmon can be many eV wide, and another zero could have counted. Its energy hasn't been tested against measurement."], "structure": {"cell": {"a": 3.121, "b": 25.218, "c": 4.305}, "sites": [["Mg", "4c", 0, 0.215, 0.25], ["Hf", "4c", 0, 0.9281, 0.25], ["Zn", "4c", 0, 0.3279, 0.25], ["Zn", "4c", 0, 0.5243, 0.25], ["Zn", "4c", 0, 0.6215, 0.25]], "relaxed_in": "r²SCAN", "starting_structure": "a calculated one from the Alexandria database"}, "values": {"unscreened_plasma_energy_of_free_electrons_eV": 4.19, "least_unscreened_plasma_energy_over_polarisations_eV": 2.83, "polarisation_of_plasmon_and_onset": "along a", "lowest_plasmon_eV": 14.27, "interband_onset_eV": null, "reflectance_percent": {"450 nm": 60, "550 nm": 56, "633 nm": 60, "650 nm": 60}, "permittivity_at_633_nm": {"ε1": -3.9, "ε2": 24}, "dip_in_reflectance": {"wavelength_nm": 550, "reflectance_percent": 56}, "interband_ε2": {"0.5 eV": 83, "0.75 eV": 47, "1 eV": 36, "1.25 eV": 34, "1.5 eV": 29, "2 eV": 23, "3 eV": 14, "5 eV": 7.1}, "plasmonic_quality_−ε1/ε2_at_633_nm": 0.16, "colour_CIELAB": {"L*": 81, "a*": 2, "b*": -2, "C*": 3}, "sunlight_absorbed_by_an_opaque_piece_percent": 37, "daylight_through_a_10_nm_film_percent": 20, "width_of_hyperbolic_range_eV": 0.0, "absorption_of_a_small_sphere_in_water_um2_per_um3": {"400 to 700 nm": 14, "700 to 1350 nm": 4.4}, "mean_interband_ε2_from_800_to_2500_nm": 43}, "ground_state": {"method": "r²SCAN", "program": "dft", "energy_above_hull_meV_per_atom": 32, "magnetic_order": "none"}, "notes_on_the_results": {"notes": ["The free electrons' plasma energy is 4.19 eV (5.3 along a, 2.8 along b and 4.0 along c). The plasmon is given for light polarised along a, where the crystal conducts best. With the transitions between bands, the lowest plasmon lies at 14.27 eV, where that polarisation's ε₁ rises through zero and ε₂, with the free electrons' part, is 0.49.", "For light polarised along a, the ε₂ of the transitions between bands is already over 1 at 0.3 eV, the lowest energy that is looked at, so no onset is given. A clear window, in which it stays under 1 just above the plasmon, is looked for only where the plasmon lies under 5 eV.", "At 633 nm, by axis, ε is −8.4 + 23i along a, −5.2 + 23i along b and 1.9 + 26i along c. Depending on the polarisation, it reflects 63% along a, 60% along b and 56% along c, a contrast of 7 points.", "The absorption of a small sphere of it in water has no strong, clear peak between 0.5 and 5 eV, but rises to 73 μm² per μm³ by 5 eV. The sphere's plasmon needs ε₁ near −3.5 and a small ε₂.", "From 0.38 eV to 2.10 eV, ε₁ is negative for one polarisation and positive for another, and that is the widest of several such stretches. But to count as hyperbolic it has to be larger in size than ε₂ in both, and no such range is 0.05 eV wide. Within that stretch it comes nearest at 1.08 eV, where ε is −32 + 32i along a, 14 + 43i along b and −1.7 + 30i along c."]}, "run_times": {"this_property": ["r²SCAN single point with independent-particle optics (10 atoms, 450 k-points, 137 bands, k·p interpolation between the k-points): 2.6 min on 4 vCPUs (AMD EPYC)."]}}